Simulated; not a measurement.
{"property": "hyperfine couplings of a paramagnetic defect, as ESR and ENDOR would see them", "host": "Hf₀.₅Zr₀.₅O₂ in hafnia's polar orthorhombic form, with Hf and Zr in alternate (001) planes", "formula": "HfZrO4", "defect": "La on a site of Hf next to Si on a site of Hf", "symbol": "La_Hf–Si_Hf", "charge": 0, "spin_S": "1/2", "method": "Every coupling is calculated by DFT, and not measured, in the plane-wave PAW program VASP 6.6.1 (a patched build), with the tensors as in Szász, Hornos, Marsman and Gali (Phys. Rev. B 88, 075202). Each is under its method's name: the screened hybrid HSE06; DD-PBE0, an unscreened hybrid with a share of 1/ε∞ = 0.205 of exact exchange (with ε∞ from r²SCAN in our DFT code); the meta-GGA r²SCAN; or the GGA PBEsol. With less exact exchange a trapped carrier tends to spread further. The cell has 144 sites, on r²SCAN's lattice from our DFT code, with the Γ point alone, a cutoff of 400 eV and the PAW files Hf_sv, La_GW, O, Si_GW and Zr_sv_GW. The starting structure and the spin came from an earlier search over sites, shapes and spins, in r²SCAN and HSE06 in our DFT code. HSE06 relaxed it at that spin, aiming at forces under 0.05 eV/Å. Each method was then made self-consistent at that one structure and spin, from HSE06's orbitals. The contact term includes VASP's perturbative term for the core's polarisation at O, which VASP finds with a GGA's potential in every method. It leaves out the frozen core's polarisation at Hf, La, Si and Zr. No quadrupole coupling is given for La and Hf, as the field gradient there depends too much on the PAW file or on spin–orbit coupling. The calculation is scalar-relativistic, with no spin–orbit coupling, and so has no g shift and no orbital term. It has no vibrations either. Nuclear spins, moments and abundances are from EasySpin's table, after Stone (IAEA INDC(NDS)-0658 and 0650).", "lab_check": "For nuclei other than transition-metal guests' own, the method passed its check against 73 measured couplings of 45 centres: HSE06's median error in a coupling's size was 7%, with 65 within 30%. DD-PBE0's was 7%, r²SCAN's 10% and PBEsol's 19%. HSE06's median error in 16 measured quadrupole couplings' sizes was 8%, and 58 of 71 centres had the point group of their source's model. Signs weren't checked, and many of the measured values were read from abstracts or from others' tables. Another 8 measured centres have no finished calculation.", "known_error": "In tests in HSE06 on a few centres, the largest coupling of the atom with the most spin changed by up to 7% in a cell twice as large (5 centres, in SiC, AlN, Si₃N₄ and HfO₂), by up to 3% with a higher cutoff and finer grids (9 centres), and by under 1% when relaxed further (10). In the first two of those tests, weaker couplings changed by up to 11% and 6%. All of those were at the Γ point. For five more centres in smaller cells of InGaZnO₄, In₂O₃ and ZnO, three of them at a mean-value point, the higher cutoff and finer grids changed none by over 4%. In narrower gaps the spin reaches further, and the errors are larger: for Se⁺ in Si, in PBEsol, 512 sites on a mesh changed the nearest Si's coupling by about 20%, and a weaker one by over a factor of two. Each PAW file was tested on a few small radicals or free ions, against all-electron X2C in PySCF in the same functional, with the coupling's operator by our own code. Each isotope below has VASP's error in a for the worst test with s-like spin, and for the worst with pure p or d spin, whose a comes from polarisation alone, where there was such a test. Those errors are percentages of the all-electron HSE06 value, and a positive one lies on the side away from zero. With p or d spin, much of r²SCAN's and PBEsol's difference from HSE06 in a is this error in the core's treatment, so b and the atoms' spins compare the functionals more fairly. The field gradients weren't tested in that way. Quadrupole couplings of B, Zn, Ga, Ge and In may be somewhat off. Searching 61 defects again, with three times the random moves, found a lower state at 7 of their 183 stable charges (4%).", "definitions": "Couplings are for H = S·A·I, with the state's whole spin S, and include the sign of the isotope's magnetic moment. The isotropic part a is the contact term. The axial part b is half of the dipolar principal value of largest size, so an axial tensor has a + 2b along its axis and a − b across it. At g = 2, 28.0 MHz splits a line by 1 mT. Vzz is the electric field gradient's principal value of largest size, and η is |Vxx − Vyy|/|Vzz|. In the methods other than HSE06, b and Vzz are from the principal values whose axes lie nearest to HSE06's. An atom's spin is the net spin, in electrons, of all the space that is nearer to it than to any other atom, so a vacancy's is shared among its neighbours. The parts by angular momentum are those within its PAW sphere, which misses much of a diffuse orbital and can take in some of a neighbour's. Places are in Å from the defect's middle. They and the axes are in the Cartesian frame of the primitive cell below. A small v is a vacancy.", "notes": ["The search met a lower state, at this charge or another, in which the host had rearranged further or another defect had formed. That state wasn't taken as a start.", "A small a of Zr is rough, and wasn't used in finding the point group. The couplings were calculated with VASP's fine grid doubled. "], "structure_in_HSE06": {"in_words": "One La lies on a 7-fold site of Hf, with 8 O at 2.32 to 2.91 Å. One Si lies 0.54 Å from a 7-fold site of Hf, with 4 O at 1.66 to 1.69 Å. Those two atoms are 3.37 Å apart.", "atoms_as_element_x_y_z_spin": ["La 1.31 -1.05 -0.17 0.01", "Si -1.31 1.05 0.17 0.00", "O -2.05 -0.16 -0.69 0.01", "O -0.61 0.35 1.51 0.01", "O -2.31 2.21 0.86 0.00", "O 0.06 1.15 -0.81 0.30", "O 3.30 -0.15 -0.96 0.00", "O -0.05 -2.35 1.18 0.00", "O 2.05 -0.17 1.86 0.00", "O -0.26 -2.32 -1.50 0.00", "O 2.58 -2.68 -1.51 0.00", "O 2.73 -2.62 1.12 0.00", "O 0.18 2.92 1.23 0.00", "O -2.88 2.60 -1.57 0.00", "O -3.28 -0.31 1.69 0.00", "O 0.05 3.12 -1.52 0.63"]}, "spin_on_all_atoms_by_element": {"HSE06": {"Hf": -0.01, "La": 0.01, "O": 1.02, "Si": 0.0, "Zr": -0.01}, "DD-PBE0": {"Hf": -0.01, "La": 0.01, "O": 1.01, "Si": 0.0, "Zr": -0.01}, "r²SCAN": {"Hf": -0.01, "La": 0.01, "O": 1.01, "Si": 0.0, "Zr": -0.01}, "PBEsol": {"Hf": -0.01, "La": 0.01, "O": 1.0, "Si": 0.0, "Zr": 0.0}}, "isotopes": {"¹³⁹La": {"I": "7/2", "γ/2π_MHz/T": 6.061, "Q_barn": 0.2, "natural_abundance_percent": 99.91, "tests_on_radicals": {"with pure d spin": "none", "with s-like spin": {"all_electron_a_in_HSE06_MHz": 2920, "VASP's_error_percent": {"HSE06": -8, "r²SCAN": -11, "PBEsol": -17}}, "VASP's_error_in_b_in_HSE06_percent": -2}}, "²⁹Si": {"I": "1/2", "γ/2π_MHz/T": -8.465, "natural_abundance_percent": 4.6832, "tests_on_radicals": {"with s-like spin": {"all_electron_a_in_HSE06_MHz": -416, "VASP's_error_percent": {"HSE06": 1, "r²SCAN": -5, "PBEsol": 2}}, "with pure p spin": {"all_electron_a_in_HSE06_MHz": -145, "VASP's_error_percent": {"HSE06": 3, "r²SCAN": -15, "PBEsol": 8}}, "VASP's_error_in_b_in_HSE06_percent": -1}}, "¹⁷O": {"I": "5/2", "γ/2π_MHz/T": -5.774, "Q_barn": -0.0256, "natural_abundance_percent": 0.038, "tests_on_radicals": {"with s-like spin": {"all_electron_a_in_HSE06_MHz": -275, "VASP's_error_percent": {"HSE06": 3, "r²SCAN": 15, "PBEsol": 6}}, "with pure p spin": {"all_electron_a_in_HSE06_MHz": -58.8, "VASP's_error_percent": {"HSE06": 5, "r²SCAN": 69, "PBEsol": 19}}, "VASP's_error_in_b_in_HSE06_percent": 2}}, "¹⁷⁷Hf": {"I": "7/2", "γ/2π_MHz/T": 1.728, "Q_barn": 3.37, "natural_abundance_percent": 18.6, "tests_on_radicals": {"with pure d spin": "none", "with s-like spin": {"all_electron_a_in_HSE06_MHz": 511, "VASP's_error_percent": {"HSE06": 10, "r²SCAN": 10, "PBEsol": 12}}, "VASP's_error_in_b_in_HSE06_percent": -7}}, "⁹¹Zr": {"I": "5/2", "γ/2π_MHz/T": -3.975, "Q_barn": -0.176, "natural_abundance_percent": 11.22, "tests_on_radicals": {"with pure d spin": {"all_electron_a_in_HSE06_MHz": 241, "VASP's_error_percent": {"HSE06": 16, "r²SCAN": 58}}, "with s-like spin": {"all_electron_a_in_HSE06_MHz": -255, "VASP's_error_percent": {"HSE06": -12, "r²SCAN": -9, "PBEsol": -10}}, "VASP's_error_in_b_in_HSE06_percent": 0}}}, "about_the_shells": "No symmetry was imposed on the runs. The approximate point group has those of the crystal's operations that keep the nearby atoms within 0.07 Å (0.2 Å in a flexible network, if its bonds match), and the main spins and their couplings within 15%, in HSE06 or on a mesh if one was run. Spins and tensors are averaged over it, since the supercell and its k-point often have less symmetry than the defect. Where they split like nuclei by more than that, the group found is too low. A shell is the nuclei of one element that lie about as far from the defect's middle and whose principal values match within about 5% of the largest, by symmetry or by chance. Its values are their mean, and its place, neighbours and axis are those of one of them. Only the defect's own atoms, those with the most spin and the most strongly coupled are given, and none that lies nearly as close to the defect's image in the next cell. The values are for one frozen structure, whose spin can be gathered on fewer atoms than ESR finds. A real centre that hops or tunnels between like distortions shows their average, and one on another of the host's sites may differ.", "approximate_point_group": "C1", "shells": [{"nucleus": "¹³⁹La", "count": 1, "role": "the defect's own", "place_Å": "1.31 -1.05 -0.17", "from_the_nearest_atom_with_the_most_spin_Å": 4.56, "neighbours": "8 O at 2.32 to 2.91 Å", "spin_on_each_atom": {"HSE06": 0.006, "DD-PBE0": 0.007, "r²SCAN": 0.007, "PBEsol": 0.009}, "spin_in_its_sphere_in_HSE06": {"s": 0.001, "p": 0.003, "d": 0.001, "f": 0.001}, "isotropic_a_MHz": {"HSE06": 28.5, "DD-PBE0": 29.3, "r²SCAN": 36.2, "PBEsol": 30.7}, "axial_b_MHz": {"HSE06": 8.81, "DD-PBE0": 9.15, "r²SCAN": 9.79, "PBEsol": 10.9}, "principal_values_in_HSE06_MHz": [46.1, 19.7, 19.6], "axis_of_b_in_HSE06": "-0.58 0.79 -0.21"}, {"nucleus": "²⁹Si", "count": 1, "role": "the defect's own", "place_Å": "-1.31 1.05 0.17", "from_the_nearest_atom_with_the_most_spin_Å": 3.0, "neighbours": "4 O at 1.66 to 1.69 Å", "spin_on_each_atom": {"HSE06": -0.003, "DD-PBE0": -0.002, "r²SCAN": -0.003, "PBEsol": -0.001}, "spin_in_its_sphere_in_HSE06": {"s": -0.001, "p": -0.003, "d": 0.001}, "isotropic_a_MHz": {"HSE06": 12.3, "DD-PBE0": 12.0, "r²SCAN": 13.5, "PBEsol": 11.6}, "axial_b_MHz": {"HSE06": -0.42, "DD-PBE0": -0.44, "r²SCAN": -0.38, "PBEsol": -0.47}, "principal_values_in_HSE06_MHz": [13.0, 12.4, 11.5], "axis_of_b_in_HSE06": "0.82 -0.17 -0.55"}, {"nucleus": "¹⁷O", "count": 1, "role": "the one with the most spin in HSE06", "place_Å": "0.05 3.12 -1.52", "neighbours": "1 O at 2.09 Å, 1 Hf at 2.14 Å and 2 Zr at 2.17 to 2.26 Å", "spin_on_each_atom": {"HSE06": 0.632, "DD-PBE0": 0.616, "r²SCAN": 0.586, "PBEsol": 0.517}, "spin_in_its_sphere_in_HSE06": {"s": 0.013, "p": 0.533}, "isotropic_a_MHz": {"HSE06": -74.8, "DD-PBE0": -69.3, "r²SCAN": -104, "PBEsol": -48.8}, "core's_part_of_a_in_HSE06_MHz": 86.2, "axial_b_MHz": {"HSE06": -100, "DD-PBE0": -98.0, "r²SCAN": -93.7, "PBEsol": -80.4}, "principal_values_in_HSE06_MHz": [-276, 26.2, 25.1], "axis_of_b_in_HSE06": "0.17 0.90 -0.40", "quadrupole_coupling_eQVzz/h_MHz": {"HSE06": -10.3, "DD-PBE0": -10.0, "r²SCAN": -9.39, "PBEsol": -7.92}, "η_in_HSE06": 0.21}, {"nucleus": "¹⁷O", "count": 1, "place_Å": "0.06 1.15 -0.81", "from_the_nearest_atom_with_the_most_spin_Å": 2.09, "neighbours": "1 Si at 1.69 Å, 1 Zr at 2.26 Å and 1 La at 2.61 Å", "spin_on_each_atom": {"HSE06": 0.304, "DD-PBE0": 0.309, "r²SCAN": 0.311, "PBEsol": 0.314}, "spin_in_its_sphere_in_HSE06": {"s": 0.012, "p": 0.263}, "isotropic_a_MHz": {"HSE06": -84.6, "DD-PBE0": -80.3, "r²SCAN": -92.7, "PBEsol": -61.3}, "core's_part_of_a_in_HSE06_MHz": 43.0, "axial_b_MHz": {"HSE06": -51.1, "DD-PBE0": -51.6, "r²SCAN": -51.8, "PBEsol": -50.1}, "principal_values_in_HSE06_MHz": [-187, -33.6, -33.4], "axis_of_b_in_HSE06": "-0.02 0.96 -0.28", "quadrupole_coupling_eQVzz/h_MHz": {"HSE06": 6.21, "DD-PBE0": 6.21, "r²SCAN": 6.02, "PBEsol": 5.9}, "η_in_HSE06": 0.07}, {"nucleus": "¹⁷O", "count": 1, "place_Å": "0.60 5.51 -0.83", "from_the_nearest_atom_with_the_most_spin_Å": 2.55, "neighbours": "2 Hf at 2.07 to 2.12 Å and 1 Zr at 2.14 Å", "spin_on_each_atom": {"HSE06": 0.049, "DD-PBE0": 0.053, "r²SCAN": 0.067, "PBEsol": 0.085}, "spin_in_its_sphere_in_HSE06": {"s": 0.002, "p": 0.044}, "isotropic_a_MHz": {"HSE06": -9.65, "DD-PBE0": -9.19, "r²SCAN": -13.0, "PBEsol": -7.44}, "core's_part_of_a_in_HSE06_MHz": 7.3, "axial_b_MHz": {"HSE06": -8.79, "DD-PBE0": -9.3, "r²SCAN": -11.3, "PBEsol": -13.4}, "principal_values_in_HSE06_MHz": [-27.2, -0.97, -0.75], "axis_of_b_in_HSE06": "0.32 0.78 0.53", "quadrupole_coupling_eQVzz/h_MHz": {"HSE06": 1.59, "DD-PBE0": 1.51, "r²SCAN": 1.29, "PBEsol": 1.06}, "η_in_HSE06": 0.47}, {"nucleus": "¹⁷⁷Hf", "count": 1, "place_Å": "1.51 3.80 -0.11", "from_the_nearest_atom_with_the_most_spin_Å": 2.14, "neighbours": "7 O at 2.07 to 2.20 Å", "spin_on_each_atom": {"HSE06": -0.009, "DD-PBE0": -0.008, "r²SCAN": -0.009, "PBEsol": -0.007}, "spin_in_its_sphere_in_HSE06": {"p": -0.001, "d": -0.008}, "isotropic_a_MHz": {"HSE06": -14.2, "DD-PBE0": -13.7, "r²SCAN": -14.4, "PBEsol": -12.2}, "axial_b_MHz": {"HSE06": -0.52, "DD-PBE0": -0.49, "r²SCAN": -0.48, "PBEsol": -0.38}, "principal_values_in_HSE06_MHz": [-15.3, -14.0, -13.5], "axis_of_b_in_HSE06": "0.75 0.33 0.58"}, {"nucleus": "⁹¹Zr", "count": 1, "place_Å": "1.09 1.55 -2.78", "from_the_nearest_atom_with_the_most_spin_Å": 2.26, "neighbours": "7 O at 2.05 to 2.26 Å", "spin_on_each_atom": {"HSE06": -0.012, "DD-PBE0": -0.011, "r²SCAN": -0.01, "PBEsol": -0.008}, "spin_in_its_sphere_in_HSE06": {"s": -0.002, "p": -0.001, "d": -0.008}, "isotropic_a_MHz": {"HSE06": 11.7, "DD-PBE0": 9.99, "r²SCAN": 9.3, "PBEsol": 8.29}, "axial_b_MHz": {"HSE06": 0.45, "DD-PBE0": 0.42, "r²SCAN": 0.45, "PBEsol": 0.35}, "principal_values_in_HSE06_MHz": [12.6, 11.6, 10.9], "axis_of_b_in_HSE06": "0.72 -0.07 -0.69", "quadrupole_coupling_eQVzz/h_MHz": {"HSE06": -41.8, "DD-PBE0": -42.0, "r²SCAN": -41.4, "PBEsol": -42.1}, "η_in_HSE06": 0.07}, {"nucleus": "⁹¹Zr", "count": 1, "place_Å": "-1.60 3.82 -2.73", "from_the_nearest_atom_with_the_most_spin_Å": 2.17, "neighbours": "7 O at 2.06 to 2.33 Å", "spin_on_each_atom": {"HSE06": 0.003, "DD-PBE0": 0.003, "r²SCAN": 0.002, "PBEsol": 0.005}, "spin_in_its_sphere_in_HSE06": {"p": 0.001}, "isotropic_a_MHz": {"HSE06": -0.07, "DD-PBE0": -0.13, "r²SCAN": 0.32, "PBEsol": 0.55}, "axial_b_MHz": {"HSE06": -2.82, "DD-PBE0": -2.84, "r²SCAN": -2.94, "PBEsol": -2.95}, "principal_values_in_HSE06_MHz": [-5.7, 3.07, 2.43], "axis_of_b_in_HSE06": "0.85 0.25 0.46", "quadrupole_coupling_eQVzz/h_MHz": {"HSE06": 34.3, "DD-PBE0": 34.2, "r²SCAN": 33.4, "PBEsol": 33.3}, "η_in_HSE06": 0.44}], "agreement_between_methods": {"about": "Each is against HSE06. The overlap is 1 − Σ|s − s′|/Σ(|s| + |s′|) over all atoms, and is 1 where their spins are the same. The counts and the mean are over the shells above that have a principal value of 5 MHz or more in HSE06, and the mean is of the changes' sizes, in the principal value whose axis lies nearest to that of HSE06's largest. DD-PBE0 has nearly HSE06's share of exact exchange in this host, so their agreement is little test.", "DD-PBE0": {"overlap_of_the_atoms'_spins": 0.98, "shells_with_the_same_sign_of_a": "8 of 8", "same_strongest_shell": true, "mean_change_in_the_largest_principal_value_percent": 4}, "r²SCAN": {"overlap_of_the_atoms'_spins": 0.95, "shells_with_the_same_sign_of_a": "7 of 8", "same_strongest_shell": true, "mean_change_in_the_largest_principal_value_percent": 12}, "PBEsol": {"overlap_of_the_atoms'_spins": 0.89, "shells_with_the_same_sign_of_a": "7 of 8", "same_strongest_shell": true, "mean_change_in_the_largest_principal_value_percent": 16}}, "host_crystal": {"space_group": "Pc", "primitive_cell_Å": ["0.0000 5.0511 0.0000", "-0.0077 0.0000 5.0781", "5.2654 0.0000 -0.0080"], "supercell_matrix": [[-2, 1, -1], [1, -2, -1], [-1, -2, 1]], "nearest_image_Å": 12.5}, "run_times": ["a rough start in PBEsol or PBEsol+U, an HSE06 relaxation, and the couplings in HSE06 and then in the three other methods, in VASP (144 atoms): 11,910 s on 16 vCPUs (Intel Xeon)."]}